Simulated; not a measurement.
{"formula": "C26H20N2O2S4", "space_group": "P-1", "property": "relaxed structure and formation energy", "method": {"name": "r²SCAN+rVV10", "program": "dft", "known_error": "On molecular and organic crystals with hydrogen in our tests, none with a Hubbard U, it put 14 formation energies 0.1 eV per atom below their measured enthalpies, and made volumes 5% too small, on average. Its competing phases and elements may have used any of our builds. Put on one zero, their energies agreed within 0.13 meV per atom in nine of ten, but about one magnetic run in fifty ended in another state."}, "notes": ["The hull is built from a list of measured and predicted phases of these elements, in the same method. Most of those were relaxed by a learned potential and then loosely by DFT, which in a few left the potential's cell as it was.", "The formation energy leaves out zero-point energy, which matters with so much hydrogen.", "The cohesive energy is relative to free atoms, and not to free molecules.", "An organic compound can lie far above the hull and still keep, since its bonds change only over high barriers.", "The groups are judged by their atoms' distances, and leave out bonds to metals.", "A label such as C1 counts that element's sites, in the structure's order.", "The formation energy is relative to graphite, H₂ molecules, O₂ molecules, N₂ molecules and orthorhombic S₈.", "Our list of phases has no other structure of this formula, so none was compared."], "caution": "Some of these results are doubtful; see the notes after them.", "values": {"formation_energy_eV_per_atom": -0.08, "energy_above_hull_meV_per_atom": 167, "cohesive_energy_eV_per_atom": 5.17, "band_gap_eV": 1.0, "gap_is_direct": false, "least_direct_gap_eV": 1.03, "density_g_per_cm3": 1.55, "volume_Å3_per_atom": 10.32, "magnetic_order": "none", "covalent_groups_of_non_metals_per_formula_unit": {"C10H10N2O2S4": 1, "C16H10": 1}, "dimensions_of_bonding": 0, "is_polar": false, "nearest_neighbours_Å": {"C–H": 1.08, "C–O": 1.22, "C–C": 1.35, "C–N": 1.36, "C–S": 1.64}, "neighbours": {"C1": "2 C at 1.35 and 1.47 Å (122° apart) and 1 S at 1.72 Å", "C2": "1 N at 1.36 Å and 2 S at 1.64 and 1.75 Å", "C3, C4 and C9": "3 C at 1.40 to 1.43 Å", "C5, C7, C10, C12 and C13": "1 H at 1.08 to 1.09 Å and 2 C at 1.36 to 1.43 Å (C–C–C 121°)", "C6": "1 O at 1.22 Å, 1 N at 1.39 Å and 1 C at 1.47 Å", "C8": "2 H at 1.09 Å (109° apart), 1 N at 1.46 Å and 1 C at 1.52 Å (N–C–C 112°)", "C11": "3 H at 1.09 Å and 1 C at 1.52 Å", "H1, H2, H3, H4, H5, H6, H7, H8, H9 and H10": "1 C at 1.08 to 1.09 Å", "O": "1 C at 1.22 Å", "N": "3 C (1 at 1.36, 1 at 1.39 and 1 at 1.46 Å)", "S1": "1 C at 1.64 Å", "S2": "2 C at 1.72 and 1.75 Å (91° apart)"}, "lowest_mixture_of_other_formulas": [{"formula": "C", "share_of_atoms": 0.444}, {"formula": "(NH4)2S5", "space_group": "P2_1/c", "share_of_atoms": 0.208, "formation_energy_eV_per_atom": -0.3, "structure_is_from": "the Materials Project"}, {"formula": "CH4", "space_group": "I-43m", "share_of_atoms": 0.185, "formation_energy_eV_per_atom": -0.258, "structure_is_from": "the Materials Project"}, {"formula": "H2O", "space_group": "R-3", "share_of_atoms": 0.111, "formation_energy_eV_per_atom": -1.067, "structure_is_from": "the Materials Project"}, {"formula": "(NH4)2S", "space_group": "Fm-3m", "share_of_atoms": 0.051, "formation_energy_eV_per_atom": -0.377, "structure_is_from": "OQMD"}], "energy_above_that_mixture_meV_per_atom": 167}, "structure": {"cell": {"a": 7.132, "b": 7.557, "c": 10.923, "alpha": 104.39, "beta": 101.98, "gamma": 89.82}, "sites": [["C", "2i", 0.0039, 0.4631, 0.4375], ["C", "2i", 0.0699, 0.3518, 0.2173], ["C", "2i", 0.0788, 0.0579, 0.5397], ["C", "2i", 0.0795, 0.1374, 0.6724], ["C", "2i", 0.0799, 0.9032, 0.2767], ["C", "2i", 0.1528, 0.6561, 0.6546], ["C", "2i", 0.2307, 0.0153, 0.3528], ["C", "2i", 0.2349, 0.8338, 0.8849], ["C", "2i", 0.2356, 0.0956, 0.4866], ["C", "2i", 0.2355, 0.2542, 0.7481], ["C", "2i", 0.3455, 0.7326, 0.9787], ["C", "2i", 0.3881, 0.2906, 0.6952], ["C", "2i", 0.3889, 0.2122, 0.5661], ["H", "2i", 0.0773, 0.8421, 0.1752], ["H", "2i", 0.1472, 0.9361, 0.9324], ["H", "2i", 0.2353, 0.317, 0.8489], ["H", "2i", 0.2485, 0.6591, 0.0163], ["H", "2i", 0.331, 0.9006, 0.8425], ["H", "2i", 0.3511, 0.0464, 0.3138], ["H", "2i", 0.4395, 0.6363, 0.9323], ["H", "2i", 0.4349, 0.8311, 0.0604], ["H", "2i", 0.5076, 0.3818, 0.7554], ["H", "2i", 0.5074, 0.2406, 0.5247], ["O", "2i", 0.3008, 0.702, 0.6295], ["N", "2i", 0.1055, 0.7109, 0.7754], ["S", "2i", 0.1672, 0.3063, 0.0898], ["S", "2i", 0.1914, 0.4909, 0.3654]], "relaxed_in": "r²SCAN+rVV10", "before_relaxation": {"source": "a measured one from the Crystallography Open Database", "space_group": "P-1", "cell": {"a": 7.317, "b": 7.754, "c": 11.041, "alpha": 104.81, "beta": 101.31, "gamma": 91.4}, "sites": [["C", "2i", 0.0029, 0.4638, 0.4383], ["C", "2i", 0.0673, 0.3561, 0.2192], ["C", "2i", 0.0777, 0.0588, 0.5397], ["C", "2i", 0.0785, 0.1364, 0.6704], ["C", "2i", 0.0791, 0.9043, 0.2792], ["C", "2i", 0.1497, 0.6596, 0.654], ["C", "2i", 0.2263, 0.015, 0.3544], ["C", "2i", 0.2299, 0.8371, 0.8813], ["C", "2i", 0.2314, 0.0964, 0.4867], ["C", "2i", 0.2317, 0.2528, 0.7459], ["C", "2i", 0.3474, 0.7438, 0.968], ["C", "2i", 0.3806, 0.2874, 0.693], ["C", "2i", 0.3819, 0.2116, 0.5667], ["H", "2i", 0.0799, 0.8535, 0.1934], ["H", "2i", 0.1561, 0.919, 0.9301], ["H", "2i", 0.2333, 0.3068, 0.8317], ["H", "2i", 0.2679, 0.6794, 0.0039], ["H", "2i", 0.3109, 0.9069, 0.8488], ["H", "2i", 0.3265, 0.0387, 0.3191], ["H", "2i", 0.4197, 0.6616, 0.92], ["H", "2i", 0.4298, 0.8305, 0.0358], ["H", "2i", 0.482, 0.3638, 0.7444], ["H", "2i", 0.484, 0.2371, 0.5339], ["O", "2i", 0.292, 0.706, 0.6282], ["N", "2i", 0.1044, 0.711, 0.7731], ["S", "2i", 0.1585, 0.316, 0.0924], ["S", "2i", 0.1862, 0.495, 0.3651]]}}, "measured": ["Measured at 298 K: a = 7.317 Å, b = 7.754 Å, c = 11.041 Å, α = 104.81°, β = 101.31° and γ = 91.40° (Fan et al., CrystEngComm, 2019; COD 7233020). The relaxed volume is 5.9% smaller. In the measured cell, the relaxed fractional coordinates put every atom but H within 0.17 Å of its measured place, and every H within 0.30 Å. A measured place of H is often rough, above all where it was found with X-rays, which hardly see H and put it too near the atom that it is bonded to."], "notes_on_the_results": {"notes": ["DFT reaches this structure both by itself and after a learned potential has taken the relaxation's first steps. No distortion of lower symmetry was looked for, except any that an order of spins or orbitals brings, so the crystal may be unstable against one.", "Its volume ends 6% smaller than in the measured structure from which it began. The calculation leaves out thermal and zero-point expansion.", "The strongest bonds, judged by their lengths, form separate C₁₀H₁₀O₂N₂S₄ and C₁₆H₁₀ groups, and the shortest contact between those is H–H at 2.47 Å. Between atoms other than H it is C–C at 3.29 Å.", "No moments survive from a start with parallel spins.", "The band gap is indirect, from the zone-boundary point k = (0, 0.5, 0) to the zone-boundary point k = (0.5, −0.5, 0). The least direct gap lies at the zone-boundary point k = (0, 0.5, 0). Here k is in the reciprocal axes of the conventional cell.", "In our tests on crystals of molecules, so narrow a gap in r²SCAN+rVV10 was typically 25 to 40% narrower than HSE06's, which may itself be too narrow."]}, "run_times": {"relaxation_and_ground_state": ["The learned potential PET-MAD, first guess at the structure, which DFT may not use (54 atoms): 34 s on 4 vCPUs (Intel Xeon).", "r²SCAN+rVV10 single point, 2 runs (54 atoms, 18 k-points, spin-polarised): 7 to 14 s each on 16 vCPUs.", "r²SCAN+rVV10 relaxation, 4 runs (54 atoms): from 10 s (18 k-points, 2 steps) to 91 s (80 k-points, 2 steps) on 16 vCPUs (Intel Xeon), summing to 2.8 min.", "r²SCAN+rVV10 single point with band energies, 3 runs (54 atoms, 18 k-points): from 6 s (bands at 15 k-points) to 35 s (bands at 108 k-points) on 16 vCPUs, summing to 48 s.", "Together these used 65 vCPU-minutes."]}}